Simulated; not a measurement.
{"formula": "SrZrP2", "space_group": "R3m", "property": "relaxed structure and formation energy", "method": {"name": "r²SCAN", "program": "dft", "known_error": "On compounds other than oxides and halides in our tests, it missed measured formation enthalpies by 0.06 eV per atom and volumes by 1.6% on average. Its competing phases and elements may have used any of our builds. Put on one zero, their energies agreed within 0.13 meV per atom in nine of ten, but about one magnetic run in fifty ended in another state."}, "notes": ["A learned potential took the relaxation's first steps, and DFT finished it. No distortion of lower symmetry was looked for, except any that an order of spins or orbitals brings, so the crystal may be unstable against one.", "The hull is built from a list of measured and predicted phases of these elements, in the same method. Most of those were relaxed by a learned potential and then loosely by DFT, which in a few left the potential's cell as it was.", "In our tests the cohesive energies of 22 transition metals missed by 0.4 eV per atom on average, and a compound carries its elements' errors in proportion.", "The states at the Fermi level are averaged over about 0.1 eV.", "A label such as P1 counts that element's sites, in the structure's order."], "values": {"formation_energy_eV_per_atom": -1.347, "energy_above_hull_meV_per_atom": 85, "cohesive_energy_eV_per_atom": 4.91, "band_gap_eV": 0.0, "states_at_fermi_level_per_eV_per_atom": 0.12, "unenhanced_sommerfeld_coefficient_mJ_per_K2_per_mol_of_atoms": 0.28, "density_g_per_cm3": 4.27, "volume_Å3_per_atom": 23.41, "magnetic_order": "none", "dimensions_of_bonding": 3, "is_polar": true, "nearest_neighbours_Å": {"Zr–P": 2.68, "Sr–P": 3.01}, "neighbours": {"Sr": "6 P (3 at 3.01 and 3 at 3.10 Å) [SrP₆ trigonal prism]", "Zr": "6 P (3 at 2.68 and 3 at 2.71 Å) [ZrP₆ octahedron, angles 87 to 94°]", "P1": "3 Zr at 2.68 Å and 3 Sr at 3.01 Å", "P2": "3 Zr at 2.71 Å and 3 Sr at 3.10 Å"}, "shortest_distances_of_other_pairs_Å": {"Sr–Zr": 3.64, "Sr–Sr": 3.91, "Zr–Zr": 3.91}, "lowest_mixture_of_other_formulas": [{"formula": "SrP", "space_group": "P-62m", "share_of_atoms": 0.5, "formation_energy_eV_per_atom": -1.251, "structure_is_from": "the Materials Project"}, {"formula": "ZrP", "space_group": "P6_3/mmc", "share_of_atoms": 0.5, "formation_energy_eV_per_atom": -1.557, "structure_is_from": "the Materials Project"}], "energy_above_that_mixture_meV_per_atom": 57}, "structure": {"cell": {"a": 3.908, "c": 21.248}, "sites": [["Sr", "3a", 0, 0, 0], ["Zr", "3a", 0, 0, 0.1711], ["P", "3a", 0, 0, 0.5727], ["P", "3a", 0, 0, 0.767]], "relaxed_in": "r²SCAN", "before_relaxation": {"source": "a calculated one from the Alexandria database", "space_group": "R3m", "cell": {"a": 3.905, "c": 21.267}, "sites": [["Sr", "3a", 0, 0, 0], ["Zr", "3a", 0, 0, 0.1714], ["P", "3a", 0, 0, 0.5731], ["P", "3a", 0, 0, 0.7669]]}}, "notes_on_the_results": {"notes": ["Through its 6 P, Sr shares a face with 1 Zr, edges with 6 Sr and 3 Zr, and corners with 9 Zr. Through its 6 P, Zr shares a face with 1 Sr, edges with 3 Sr and 6 Zr, and corners with 9 Sr.", "The formation energy is relative to fcc Sr (ferromagnetic in r²SCAN, unlike the real metal; the moments lower that metal by about 8 meV per Sr atom), ω-Zr (lower in r²SCAN than its usual form) and black P (measured enthalpies usually start from red P or else from white P, which lies higher).", "The crystal lies 85 meV per atom above another structure of this formula, one from Alexandria in space group R-3m. That structure has a formation energy of −1.432 eV per atom and 23.1 Å³ per atom, and is listed with 4 atoms in its primitive cell. On its own mesh of k-points, that structure's gap is zero in r²SCAN.", "No moments survive from a start with parallel spins.", "It has no gap, as the valence and conduction bands overlap, by at least 0.33 eV."]}, "run_times": {"relaxation_and_ground_state": ["The learned potential PET-MAD, first guess at the structure, which DFT may not use (4 atoms): 12 s on 4 vCPUs (AMD EPYC).", "r²SCAN single point, 3 runs (4 atoms): from 6 s (432 k-points, light settings) to 9 s (432 k-points, spin-polarised, light settings) on 4 vCPUs (Intel Xeon), summing to 22 s.", "r²SCAN relaxation (4 atoms, 400 k-points, 5 steps): 10 s on 4 vCPUs (Intel Xeon).", "r²SCAN relaxation (4 atoms, 2,704 k-points, 5 steps): 16 s on 16 vCPUs (Intel Xeon).", "r²SCAN single point with band energies, 2 runs (4 atoms, 500 k-points): 8 s (bands at 15 k-points) and 14 s (bands at 266 k-points) on 4 vCPUs (Intel Xeon).", "r²SCAN single point with band energies (4 atoms, 500 k-points, bands at 836 k-points): 10 s on 16 vCPUs (Intel Xeon).", "Together these used 11 vCPU-minutes."]}}